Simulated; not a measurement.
{"formula": "NH4Al(CO3)(OH)2", "space_group": "Pnma", "property": "orbital make-up of the electronic states", "method": {"name": "r²SCAN+rVV10, with Löwdin's projections of the states", "program": "our DFT code", "known_error": "In our tests on 61 crystals, our DFT code and VASP agreed within 0.05 eV on a centre and 1 point on a share nine times in ten, but another choice of orbitals often changes a share by 10 to 60% of itself, and typically moves a centre by 0.1 eV, or by 0.3 for an early metal's d and 0.7 for a metal's p."}, "notes": ["Our DFT code projects the states on free atoms' orbitals, made orthogonal by Löwdin's method, and our own script averages over energy, so counts and shares are approximate.", "A shell's centre is the mean energy of the middle 80% of its filled states, over all its element's atoms, and its marks are the means around their 10% and 90% points. Its count includes its share of the bonds, so a formally empty shell has one too.", "What a shell has below the lowest energy that is counted, as in the 2s bands of N, O and F, is left out, so its count can be short.", "Energies are from the valence-band top, and states are counted down to −12 eV. A shell may have gaps between its marks, so its centre is a mean and needn't be a level. Weight in a distant band can pull a mark far out, and the centre too.", "The shares of the highest filled and the lowest empty state are means over any states that are degenerate with them. Those within 0.3 eV can differ, since a flatter band nearby can outweigh that state.", "The remaining notes are on the crystal's structure and ground state.", "The gap in r²SCAN+rVV10 is typically 20 to 30% too narrow, by our tests."], "caution": "Some of these results are doubtful; see the notes after them.", "structure": {"cell": {"a": 5.7, "b": 6.488, "c": 11.863}, "sites": [["N", "4c", 0.2324, 0.25, 0.1041], ["H", "4c", 0.0561, 0.25, 0.0833], ["H", "4c", 0.334, 0.25, 0.0323], ["H", "8d", 0.2334, 0.6225, 0.6541], ["H", "8d", 0.2384, 0.5279, 0.8338], ["Al", "4c", 0.484, 0.25, 0.7504], ["C", "4c", 0.2375, 0.25, 0.5387], ["O", "4c", 0.0373, 0.25, 0.5911], ["O", "4c", 0.2424, 0.25, 0.4317], ["O", "4c", 0.4313, 0.25, 0.5945], ["O", "8d", 0.2337, 0.058, 0.7664]], "relaxed_in": "r²SCAN+rVV10", "starting_structure": "a calculated one from the Materials Cloud three-dimensional crystals database, as copied in the data set Massive Atomic Diversity"}, "values": {"filled_shells": {"N 2p": {"electrons_per_atom": 4.2, "centre_eV": -6.51, "lower_mark_eV": -7.2, "upper_mark_eV": -3.4}, "H 1s": {"electrons_per_atom": 0.4, "centre_eV": -6.64, "lower_mark_eV": -7.4, "upper_mark_eV": -4.9}, "Al 3p": {"electrons_per_atom": 0.7, "centre_eV": -5.01, "lower_mark_eV": -8.0, "upper_mark_eV": -2.1}, "C 2p": {"electrons_per_atom": 1.4, "centre_eV": -5.61, "lower_mark_eV": -7.2, "upper_mark_eV": -4.3}, "O 2p": {"electrons_per_atom": 4.9, "centre_eV": -2.98, "lower_mark_eV": -7.2, "upper_mark_eV": -0.5}}, "shares_within_0.3_eV_of_the_valence_band_top_percent": {"O 2p": 95, "N 2p": 2, "Al 3p": 1, "the rest": 2}, "shares_within_0.3_eV_of_the_conduction_band_bottom_percent": {"H 1s": 37, "C 2p": 4, "O 2p": 4, "Al 3p": 3, "the rest": 51}, "shares_of_the_highest_filled_state_percent": {"O 2p": 96, "N 2p": 2, "the rest": 2}, "shares_of_the_lowest_empty_state_percent": {"H 1s": 42, "O 2p": 1, "the rest": 57}}, "ground_state": {"method": "r²SCAN+rVV10", "program": "our DFT code", "energy_above_hull_meV_per_atom": 0, "magnetic_order": "none"}, "notes_on_the_results": {"notes": ["The rest of the states lies in shells that aren't named, such as most elements' outer s, or in no orbital, as between the atoms. At the conduction-band bottom it is so large that the named shells are a poor description."]}, "run_times": {"this_property": ["Our DFT code, r²SCAN+rVV10 single point with density of states (56 atoms, 60 k-points, 450-point k-mesh for the density of states): 53 s on 16 vCPUs (AMD EPYC)."]}}